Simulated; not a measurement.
{"material": "an amorphous solid of 5.0% Ga, 25.0% Ge, 70.0% Se by atoms", "nominal_atomic_percent": {"Ga": 5.0, "Ge": 25.0, "Se": 70.0}, "how_its_cells_were_made": "A learned potential (a NEP) cooled 6 melts of about 100 atoms (starting temperature 1200 K) at 0.7 K/ps, under 0.3 GPa, and another, PET-MAD, annealed them. VASP, in r²SCAN+rVV10 without spin, then relaxed each glass's atoms and volume at 0 K. The melts were cooled under a load, which was chosen to bring six trial glasses near their measured densities. So fast a quench leaves more disorder than a real glass has, and the composition may really crystallise or unmix.", "cell": "Number 2 of 6. One cell's values scatter about the glass's.", "atoms_in_the_cell": {"Ga": 6, "Ge": 25, "Se": 71}, "structure": {"method": "A learned potential's quench, last relaxed in r²SCAN+rVV10 by our DFT code.", "cubic_cell_side_angstrom": 14.528, "positions_angstrom": {"Ga": [[11.95, 12.33, 14.07], [11.22, 2.49, 5.12], [0.95, 4.11, 10.73], [6.79, 11.42, 9.49], [1.22, 5.36, 3.28], [11.1, 0.23, 12.22]], "Ge": [[12.18, 12.54, 7.67], [2.32, 13.5, 5.59], [0.66, 3.42, 14.39], [4.38, 3.28, 8.98], [3.83, 9.13, 0.07], [0.68, 10.95, 14.25], [0.95, 13.0, 8.33], [6.63, 0.99, 3.42], [10.63, 4.94, 7.81], [13.81, 1.0, 9.96], [0.6, 7.39, 14.0], [14.0, 2.48, 2.91], [6.42, 7.82, 8.14], [8.84, 0.11, 0.79], [5.51, 0.43, 9.69], [12.13, 8.96, 13.54], [7.66, 13.5, 12.12], [5.77, 8.57, 11.66], [1.13, 7.27, 5.52], [10.22, 11.13, 5.65], [8.4, 2.85, 5.82], [3.16, 6.1, 8.03], [8.58, 8.82, 3.45], [12.33, 6.56, 10.46], [7.71, 7.04, 0.04]], "Se": [[6.78, 6.85, 10.3], [10.36, 7.32, 7.67], [7.56, 12.91, 14.46], [1.31, 9.53, 6.19], [4.92, 10.52, 10.68], [13.95, 6.82, 3.97], [8.83, 5.42, 13.17], [7.41, 6.53, 6.32], [10.6, 10.44, 0.03], [11.14, 0.16, 0.24], [0.22, 2.88, 8.83], [14.49, 6.22, 11.39], [3.36, 0.71, 4.34], [3.11, 12.37, 7.56], [1.65, 9.24, 1.15], [7.44, 9.05, 13.32], [1.76, 5.32, 0.9], [9.39, 7.44, 1.68], [0.35, 14.46, 6.53], [10.65, 9.06, 4.57], [14.09, 9.86, 12.45], [12.83, 3.84, 14.26], [6.39, 2.65, 10.02], [7.58, 2.16, 14.4], [0.93, 3.32, 4.52], [12.01, 0.26, 8.54], [12.13, 12.48, 5.28], [10.92, 8.06, 11.71], [13.88, 12.37, 0.98], [5.09, 8.22, 1.88], [8.88, 0.32, 3.12], [4.09, 8.24, 7.82], [8.0, 11.06, 2.79], [11.15, 4.56, 10.11], [2.49, 11.96, 13.05], [12.58, 7.67, 8.34], [8.43, 4.06, 7.9], [6.02, 2.48, 1.61], [3.28, 5.08, 10.25], [3.38, 1.17, 8.85], [4.31, 11.44, 14.43], [6.66, 8.07, 4.66], [9.33, 3.81, 0.22], [2.05, 11.96, 3.76], [4.33, 4.4, 6.89], [13.93, 11.22, 8.52], [1.85, 2.76, 12.5], [9.53, 3.96, 4.1], [0.92, 13.9, 10.53], [10.23, 11.23, 8.04], [9.71, 0.95, 6.23], [6.63, 13.51, 8.24], [0.85, 6.15, 7.62], [8.03, 11.84, 4.99], [12.95, 7.46, 0.6], [11.93, 12.62, 11.7], [5.36, 14.05, 11.87], [12.39, 4.14, 6.44], [8.57, 11.61, 11.12], [3.05, 10.11, 4.72], [5.73, 6.16, 1.0], [7.42, 9.9, 7.74], [12.5, 0.96, 3.8], [12.78, 1.88, 11.88], [6.17, 2.19, 5.41], [0.74, 1.48, 1.19], [8.89, 0.95, 11.66], [3.05, 6.51, 4.4], [12.7, 4.35, 2.01], [3.72, 7.77, 12.67], [4.99, 13.8, 3.34]]}}, "density": {"method": "The volume that VASP's r²SCAN+rVV10 gave after the learned potential's quench.", "known_error": "It was about 4% under the measured density in 32 chalcogenide glasses and films.", "g_per_cm3": 4.25}, "thermal_conductivity": {"method": "Calculated by the harmonic theory of Allen and Feldman, in r²SCAN+rVV10 without spin, by our plane-wave PAW DFT code. That relaxed the cell's atoms again at its volume, to 0.003 eV/Å, and found its force constants by perturbation theory, at 420 eV and Γ. They were interpolated to 4×4×4 wavevectors. The long-ranged forces of the Born charges are left out in this cell, where the filled and empty levels at that k-point, which may be a defect's, lie within 0.5 eV, and the levels there are smeared by 0.05 eV. A mode's diffusivity sums its couplings to the others by the heat flux, and we gave that sum's delta function a Gaussian's standard deviation of 0.4 meV, which is four spacings of the lower half of the modes. The modes have Bose–Einstein statistics, and the structure is frozen at every temperature. Anharmonicity, the long free paths of sound waves, any electrons' heat and a film's interfaces are left out.", "known_error": "It usually reads low, and it failed its check on changes. For about 35 chalcogenide glasses and films at room temperature, it gave a median of about 0.75 of the measured value, and 0.6 to 1.15 for eight in ten. Most bulk selenides read about 0.7, as did Ge₂Sb₂Te₅, the best-measured film, while one laboratory's films and two Te-rich glasses mostly read high. It followed the changes among bulk Ge–Ga–Se glasses, but among like tellurides it did worse than assuming none. Other temperatures are unchecked, and many such glasses soften or crystallise below 600 K.", "at_300_k_w_per_m_k": 0.154, "along_x_y_and_z_at_300_k_w_per_m_k": [0.149, 0.161, 0.153], "by_temperature_w_per_m_k": {"100 K": 0.137, "150 K": 0.147, "200 K": 0.151, "250 K": 0.153, "300 K": 0.154, "400 K": 0.156, "500 K": 0.156, "600 K": 0.157}}, "run_times": ["r²SCAN+rVV10 relaxation, perturbation theory and Allen–Feldman sums in our DFT code (102 atoms): 3,997 s on 16 vCPUs (AMD EPYC)."]}